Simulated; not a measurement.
{"formula": "Ge2SeS", "space_group": "Pmc2_1", "property": "Seebeck coefficient against doping and temperature", "of": {"carriers": "holes"}, "method": {"name": "Boltzmann equation at a constant relaxation time, on HSE06's bands with spin–orbit coupling, as our own script fitted them to its levels and r²SCAN's", "program": "The DFT code and BoltzTraP2 26.3.1", "known_error": "In our only tests with gaps over 1 eV in r²SCAN, on three oxides and TiCoSb, whose gaps reach 2.2 eV, it fell short of all 14 measured coefficients, typically by a third. Our checks add no k-points between the lines that a note describes, so a value can occasionally be off by several times what they show, above all where many bands cross near an edge, as in a supercell."}, "notes": ["Each mass is that of one parabolic band with as many holes and the same conductivity or Seebeck coefficient.", "The values without an axis are for grains of all orientations side by side.", "While one sign of carrier conducts, the coefficient depends on how the relaxation time changes with energy, and not on its length. The second set of values has scattering in proportion to the density of states, which in doped crystals missed measurements by more, nearly always falling short, and sometimes had the wrong sign.", "Doping only moves the Fermi level in the static crystal's bands, which is crude at 10²¹ per cm³. Phonon drag and polarons are left out, and whether the crystal can be so doped or so heated isn't calculated.", "The remaining notes are on the crystal's structure and ground state.", "The gap in r²SCAN+rVV10 is typically 20 to 30% too narrow, by our tests."], "caution": "Some of these results are doubtful; see the notes after them.", "structure": {"cell": {"a": 3.703, "b": 4.499, "c": 10.748}, "sites": [["Ge", "2a", 0, 0.1086, 0], ["Ge", "2b", 0.5, 0.3558, 0.2485], ["Se", "2a", 0, 0.2617, 0.7685], ["S", "2b", 0.5, 0.2392, 0.4682]], "relaxed_in": "r²SCAN+rVV10", "starting_structure": "a calculated one from the Materials Project"}, "values": {"net_doping_per_cm3": [1e+18, 1e+19, 1e+20, 1e+21], "seebeck_coefficient_microvolt_per_K": {"300 K": [506, 313, 156, 60], "600 K": [641, 444, 259, 110], "900 K": [710, 512, 319, 146]}, "seebeck_coefficient_with_scattering_by_density_of_states_microvolt_per_K": {"300 K": [419, 224, 66, 40], "600 K": [534, 338, 160, 69], "900 K": [613, 417, 230, 97]}, "seebeck_coefficient_by_axis_microvolt_per_K": {"a": {"300 K": [513, 320, 161, 63], "600 K": [650, 453, 266, 113], "900 K": [718, 520, 326, 151]}, "b": {"300 K": [485, 291, 127, 55], "600 K": [609, 412, 229, 106], "900 K": [686, 489, 298, 141]}, "c": {"300 K": [519, 329, 175, 60], "600 K": [657, 460, 271, 109], "900 K": [716, 519, 324, 143]}}, "conductivity_over_relaxation_time_1e18_per_ohm_m_s": {"300 K": [0.035, 0.35, 3.3, 27], "600 K": [0.031, 0.31, 3.0, 27], "900 K": [0.028, 0.28, 2.8, 26]}, "conductivity_over_relaxation_time_by_axis_1e18_per_ohm_m_s": {"a": {"300 K": [0.04, 0.4, 3.8, 35], "600 K": [0.037, 0.37, 3.6, 34], "900 K": [0.035, 0.35, 3.5, 33]}, "b": {"300 K": [0.035, 0.35, 2.9, 16], "600 K": [0.024, 0.24, 2.2, 16], "900 K": [0.02, 0.2, 1.9, 16]}, "c": {"300 K": [0.031, 0.31, 3.2, 31], "600 K": [0.031, 0.31, 3.1, 30], "900 K": [0.03, 0.3, 3.0, 29]}}, "undoped_seebeck_coefficient_microvolt_per_K": {"900 K": -366}, "undoped_seebeck_coefficient_with_scattering_by_density_of_states_microvolt_per_K": {"900 K": -257}, "undoped_seebeck_coefficient_by_axis_microvolt_per_K": {"a": {"900 K": 54}, "b": {"900 K": -471}, "c": {"900 K": -538}}, "undoped_conductivity_over_relaxation_time_1e18_per_ohm_m_s": {"900 K": 0.0013}, "undoped_conductivity_over_relaxation_time_by_axis_1e18_per_ohm_m_s": {"a": {"900 K": 0.00099}, "b": {"900 K": 0.001}, "c": {"900 K": 0.0018}}, "undoped_carriers_of_each_sign_per_cm3": {"900 K": 1.5e+16}, "fermi_level_below_the_valence_band_top_eV": {"300 K": [-0.08, -0.02, 0.06, 0.22], "600 K": [-0.24, -0.12, 0.01, 0.21], "900 K": [-0.42, -0.24, -0.05, 0.18]}, "conductivity_mass_in_electron_masses": {"300 K": [0.8, 0.8, 0.85, 1.0], "600 K": [0.91, 0.92, 0.94, 1.1], "900 K": [0.99, 1.0, 1.0, 1.1]}, "seebeck_mass_in_electron_masses": {"300 K": [1.1, 1.1, 1.4, 2.0], "600 K": [1.6, 1.6, 1.7, 2.0], "900 K": [1.8, 1.8, 1.8, 2.0]}, "highest_power_factor_over_relaxation_time_1e10_W_per_m_K2_s": {"300 K": 11, "600 K": 32, "900 K": 55}, "doping_at_that_power_factor_per_cm3": {"300 K": 5e+20, "600 K": 8e+20, "900 K": 1e+21}, "seebeck_coefficient_at_that_power_factor_microvolt_per_K": {"300 K": 85, "600 K": 123, "900 K": 146}, "with_a_coefficient_of_at_least_100_microvolt_per_K": {"highest_power_factor_over_relaxation_time_1e10_W_per_m_K2_s": {"300 K": 10}, "doping_at_that_power_factor_per_cm3": {"300 K": 4e+20}, "seebeck_coefficient_at_that_power_factor_microvolt_per_K": {"300 K": 100}}, "gap_of_these_bands_eV": 1.51}, "ground_state": {"method": "r²SCAN+rVV10", "program": "dft", "energy_above_hull_meV_per_atom": 31, "magnetic_order": "none"}, "notes_on_the_results": {"notes": ["The bands are r²SCAN's, corrected by a fit to HSE06's own levels at 54 k-points. Near the edges the fit misses a point that is left out of it by about 10 meV, on average.", "The bands have a gap of 1.51 eV, against a gap of 1.25 eV in r²SCAN with spin–orbit coupling.", "Within 0.3 eV of their top, the valence bands have maxima at the zone-boundary point k = (0, 0.5, 0) (one valley), at Γ (one valley, 0.06 eV lower) and at a point near k = (0.05, 0.32, 0) (2 valleys, with one spin, 0.12 eV lower). Here k is in the reciprocal axes of the conventional cell. Valleys with a barrier of under 15 meV between them count as one. Where the coupling parts the spins, a valley that is named for a point may lie beside it. Where two bands cross, the interpolation can make the crossing look like a valley.", "The sums count the calculated bands' states within 1.2 eV of the band edges, with BoltzTraP2's limit on the Fermi function's argument (fd._FD_XMAX) set to 60. For the second set, our script finds the mean squared velocity at each energy in bins of 0.005 meV, on up to eight randomly shifted k-meshes.", "BoltzTraP2 interpolated the bands from 2,030 k-points that symmetry leaves distinct, and misses further points near the edges by about 3 meV. The crystal's lattice planes lie up to 10.7 Å apart, so each k-point near a band edge was put on a line of 12 across the zone, at right angles to those planes. As a check, the sums were repeated with lines of half as many, and with a Fourier series that is smoother from one line to the next, each time with other random shifts. That changes the given tables of Seebeck coefficients and conductivities by 3% or less, with a coefficient's size taken as at least 86 μV/K and at most 500.", "The undoped values hang on the gap, and the coefficient above all on the assumption that electrons and holes have the same relaxation time. At 900 K they hold only for a perfect crystal, since a real one's defects can outnumber so few carriers. At 300 and 600 K so few carriers cross the gap that they aren't given.", "The highest power factor is sought among the dopings of 10¹⁷ to 10²¹ per cm³ that give the coefficient the carriers' own sign, and leave the Fermi level within 0.5 eV of the gap. At 900 K it is still rising at one of those limits. At 300 K its coefficient is under 100 μV/K in size, so the carriers' own conduction of heat would leave a poor thermoelectric."]}, "run_times": {"this_property": ["r²SCAN single point, 2 runs (8 atoms): 10 s (60 k-points) and 10 s (210 k-points) on 4 vCPUs (Intel Xeon 6975P-C).", "r²SCAN single point with band energies, 4 runs (8 atoms, 60 k-points): from 6 s (bands at 10 k-points) to 17 s (bands at 84 k-points) on 4 vCPUs, summing to 38 s.", "r²SCAN+SOC single point with band energies, 19 runs (8 atoms, 60 k-points): from 16 s (bands at 18 k-points) to 47 s (bands at 137 k-points) on 16 vCPUs, summing to 11 min.", "r²SCAN+SOC single point with band energies, 2 runs (8 atoms, 60 k-points): 23 s (bands at 4 k-points) and 30 s (bands at 12 k-points) on 4 vCPUs (AMD EPYC).", "Gaussian-process model of a hybrid's correction to the bands, 4 runs: 3 to 4 s each on 4 vCPUs (Intel Xeon), summing to 14 s.", "HSE06+SOC single point with band energies, 3 runs (8 atoms, 30 k-points, light settings): from 1.9 min (bands at 12 k-points) to 2.8 min (bands at 18 k-points) on 16 vCPUs (AMD EPYC), summing to 6.8 min.", "BoltzTraP2, band interpolation and Boltzmann transport, 3 runs (8 atoms, 18 bands): from 82 s to 2.1 min (both of those: 2,030 irreducible k-points) on 4 vCPUs (AMD EPYC), summing to 5.4 min.", "BoltzTraP2, band interpolation and search for valleys (8 atoms, 18 bands, 664 irreducible k-points): 28 s on 4 vCPUs (AMD EPYC).", "Together these used 5.2 vCPU-hours."]}}